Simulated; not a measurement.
{"title": "H₂O breaking the Si–Si chain bond of (*Si)(*SiH)₂SiH, on Si(110), with one H on each top Si atom", "sort": "cleavage of a chain bond", "process": "chemical etching, by neutral molecules or atoms in a vacuum, with no ions, light or solvent", "equation": "(*Si)(*SiH)₂SiH + H₂O(g) → (*Si)(*SiH)SiH(OH) + *SiH₂", "notation": "A star marks an atom that is bound to the rest of the solid, a dot a dangling bond, and (g) one molecule or atom in the gas.", "surface": "Si(110), with one H on each top Si atom.", "molecules": ["H₂O, water"], "series": [{"series": "A molecule breaks one of a surface atom's bonds (the proton's relay: none; the surface: Si(110), with one H on each top Si atom; the site: 1; the bond: to *SiH (a chain bond); the atom's end groups: H; the atom's bonds to the solid: 3)", "what_changes": "the etchant", "here": "H₂O"}, {"series": "A molecule breaks one of a surface atom's bonds (the etchant: H₂O; the surface: Si(110), with one H on each top Si atom; the site: 1; the bond: to *SiH (a chain bond); the atom's end groups: H; the atom's bonds to the solid: 3)", "what_changes": "the proton's relay", "here": "none"}, {"series": "A molecule breaks one of a surface atom's bonds (the etchant: H₂O; the proton's relay: none; the surface: Si(110), with one H on each top Si atom; the site: 1; the atom's end groups: H; the atom's bonds to the solid: 3; the kind of bond: one to the solid)", "what_changes": "the bond", "here": "to *SiH (a chain bond)"}, {"series": "A molecule breaks one of a surface atom's bonds (the etchant: H₂O; the proton's relay: none; the surface: Si(110), with one H on each top Si atom; the site: 1; the bond: to *SiH (a chain bond); the atom's bonds to the solid: 3)", "what_changes": "the atom's end groups", "here": "H"}, {"series": "A molecule breaks one of a surface atom's bonds (the etchant: H₂O; the proton's relay: none; the atom's end groups: H; the atom's bonds to the solid: 3; the kind of bond: one to the solid)", "what_changes": "the surface and its site, and where an atom has unlike bonds the one that breaks", "here": "Si(110), with one H on each top Si atom; site 1; (*Si)(*SiH)₂SiH; bond to *SiH (a chain bond)"}], "method": {"slab": "The slab was cut from the bulk crystal, with 5 atomic layers and an H-capped back. The lowest layer and its H are held. For this record DFT relaxed all but the 24 held atoms of the slab's 84 (Si₆₀H₂₄), in a periodic cell of 11.53 by 10.87 Å at 90° (1.25 nm²) that is 25 Å high. The cell's sides and the held atoms' places were set beforehand, with our DFT code, another plane-wave PAW code.", "dft": "Plane-wave PAW DFT in VASP 6.6.1, with a cutoff of 500 eV, a 2×2 mesh of k-points shifted from Γ by 0.5 and 0.5 of a step, Gaussian smearing of 0.01 eV and a dipole correction. Each gas is one molecule in a box, at the same cutoff. The PAW datasets are VASP's H_GW, O_GW_new and Si, whose projectors are applied in real space on slabs. Structures were converged on r²SCAN+rVV10's own forces, to 0.03 eV/Å unless a doubt says otherwise, by our optimiser, in which a learned potential only chooses the next point. Each energy is then a single point from a fresh start, with its total moment held at a whole number. Where a closed shell on a slab had orbitals that polarise easily, or a narrow gap, a start with opposed moments was tried too, and a triplet if that won, if the gap was narrow or, in r²SCAN+rVV10, if one atom had filled and empty levels close together. A molecule with a small gap was tried at other total moments. Other methods began from r²SCAN+rVV10's moments, and on a slab kept an open shell's total. The lowest state is given, and that search can miss a lower one. The values in HSE06-D3(BJ), rev-vdW-DF2 and RPBE are such single points on r²SCAN+rVV10's structures, and not those methods' own minima or saddles. RPBE has no dispersion term, so can put a state that dispersion binds, as it does a large adsorbed molecule, far too high. Short launches in RPBE start each run, seed its spins, and print the charges of r²SCAN+rVV10's orbitals, which they then hold still. Their energies and forces, of which VASP can warn, aren't used. HSE06's exact exchange is on VASP's coarser grid (PRECFOCK = Fast), which by an estimate puts about 1% of such cases off by 0.02 to 0.05 eV, or over 10% of a small value.", "search": "Paths were searched with the potential PET-MAD (PET-MAD-S 1.6, learned from r²SCAN without spin), with D3(BJ) added. From 2 choices of reacting atoms it relaxed 102 poses with the bonds half made, tried to climb from 8 of them to saddles, and drove the bonds from 10 other starts, and found 9 paths, repeats included. 3 of the lowest paths were then tried in DFT. The record gives one that runs downhill from the gas if there is one, and otherwise the lowest, preferring those without side reactions. Each saddle has a negative curvature in DFT, and was followed down on both sides. A lower path, or another reaction altogether, may exist. Any barrier between the gas and the path's start wasn't searched for in DFT. Beside those counts, a second search from 28 new starts, with another learned potential, offered DFT one further path. The lowest product was also sought by a second search, from new starts.", "clusters": "A value “on a cluster” is the slab's in HSE06-D3(BJ), plus the named method's less HSE06-D3(BJ)'s on H16OSi6, which is cut from each structure around the reacting atoms, with H on its 10 cut bonds. A gas is its own cluster. Those runs are PySCF's, all-electron and scalar-relativistic (X2C), with density fitting and no counterpoise correction. The functionals are in x2c-TZVPPall with added diffuse functions, and the VV10 and rVV10 terms are evaluated on densities that were converged without them. CCSD(T) is on restricted Hartree–Fock orbitals in x2c-TZVPPall, with a frozen core, and without the empty natural orbitals that MP2 and HSE06 hardly fill. MP2 adds those orbitals and the step to x2c-QZVPPall with diffuse functions, without extrapolating. Whatever the cluster leaves out, such as most of a molecule's binding by dispersion, stays the hybrid's. As a test of the cut, the change from r²SCAN+rVV10 to HSE06-D3(BJ) in the barrier differs by 0.03 eV between cluster and slab, or 2% of that value. In six steps of deposition, ωB97M-V's values on a cluster lay a mean 0.07 eV (6%) from its values on the whole slab in our DFT code, mostly binding more, and 0.19 eV (25%) for one adsorption.", "zero_point_terms": "They are harmonic, from the vibrations of 13 atoms at and around the reacting bonds, with all the others held. DFT's are from central differences of 0.03 Å, which soften the turning of an X–H, so that a free H₂'s or HF's reads up to about 200i cm⁻¹. "}, "known_errors": ["Where 17 saddles from the same search were set against experiments, mostly for small molecules on silicon and metals, r²SCAN+rVV10's energy from the gas was off by 0.38 eV on average (70% of their mean size), and too low in 16. Against seven measured activation energies of eliminations from silanes, halodisilanes and germanes in the gas, r²SCAN+rVV10 with zero-point terms was off by 0.18 eV on average (8%), and missed our mark on the changes between like reactions (0.28 eV off, or about 100% of their mean size). On those molecules ωB97M-V (7%) and CCSD(T) (5%) met our marks. The highest step of one atom's removal didn't predict the measured activation energies of eight whole etches of Si and SiO₂, and missed our mark. Three of those, all by halogens or their atoms, had a stage for which no path to a stable product was found, and the other five were off by 0.8 eV on average (about 80%). These checks, and any counts of repeated searches, are from calculations in our DFT code, another code. The quickest 26 of 28 steps that were searched afresh in both codes had the same sort of outcome, though in one a search found only a part of the path. Their r²SCAN+rVV10 barriers and other energies differed by a mean 0.018 eV (under 2%), and by at most 0.05 eV but for two reaction energies (0.13 and 0.28 eV), whose searches probably found different products. The other 2 weren't compared.", "In a random 44 steps with a whole barrier, a harder search from another seed moved that by a mean 0.04 eV (3%), and lowered no highest saddle by over 0.05 eV, but in two it found only a barrier 0.3 or 0.5 eV (5 or 48%) higher. Of eight with a partial or stray path, it lowered one by 1.05 eV (75% of those barriers' mean). Of 11 with no barrier, it gave a saddle in one. ", "Energies are electronic ones, extrapolated to no smearing, with no zero-point, thermal or entropy terms and no spin–orbit coupling. They hold for this slab and coverage, and the slab's size wasn't varied for this case."], "reacting_bonds": {"mechanism_searched": "The reacting Si atom gains OH, and the Si atom from which it parts gains H.", "site_and_mechanism": "directly", "bonds_to_form": ["Si49–O85", "Si58–H86"], "bonds_to_break": ["O85–H86", "Si49–Si58"]}, "outcome": "One saddle was found on the path.", "values": [{"quantity": "barrier", "definition": "The energy of the saddle less that of the path's start.", "eV": {"r²SCAN+rVV10": 1.83, "CCSD(T) on a cluster": 2.07, "HSE06-D3(BJ)": 1.88, "rev-vdW-DF2": 1.76, "RPBE": 2.11, "ωB97M-V on a cluster": 1.94}, "agreement": "The slab's 3 methods with dispersion span 0.12 eV, or 7% of r²SCAN+rVV10's value.", "zero_point_term_to_add_eV": {"r²SCAN+rVV10": -0.07}}, {"quantity": "saddle's energy from the gas", "definition": "The energy of the saddle less that of the reactants apart. It's negative where the saddle lies below the gas's level.", "eV": {"r²SCAN+rVV10": 1.68, "CCSD(T) on a cluster": 1.95, "HSE06-D3(BJ)": 1.75, "rev-vdW-DF2": 1.63, "RPBE": 2.16, "ωB97M-V on a cluster": 1.81}, "agreement": "The slab's 3 methods with dispersion agree on the sign, and span 0.12 eV, or 7% of r²SCAN+rVV10's value. RPBE, without dispersion, has the same sign as r²SCAN+rVV10.", "zero_point_term_to_add_eV": {"r²SCAN+rVV10": -0.04}}, {"quantity": "reverse barrier", "definition": "The energy of the saddle less that of the path's end.", "eV": {"r²SCAN+rVV10": 1.47, "CCSD(T) on a cluster": 1.73, "HSE06-D3(BJ)": 1.44, "rev-vdW-DF2": 1.37, "RPBE": 1.36, "ωB97M-V on a cluster": 1.69}, "agreement": "The slab's 3 methods with dispersion span 0.10 eV, or 7% of r²SCAN+rVV10's value.", "zero_point_term_to_add_eV": {"r²SCAN+rVV10": -0.05}}, {"quantity": "largest rise", "definition": "Each method's own largest rise from one state to a later one, between the reactants and the products, among the states that it calculated. In r²SCAN+rVV10 it's from the path's start to the saddle.", "eV": {"r²SCAN+rVV10": 1.83, "CCSD(T) on a cluster": 2.07, "HSE06-D3(BJ)": 1.88, "rev-vdW-DF2": 1.76, "RPBE": 2.16, "ωB97M-V on a cluster": 1.94}, "agreement": "The slab's 3 methods with dispersion span 0.12 eV, or 7% of r²SCAN+rVV10's value.", "zero_point_term_to_add_eV": {"r²SCAN+rVV10": -0.07}}, {"quantity": "adsorption energy", "definition": "The energy of the path's start less that of the reactants apart. It's negative where the gas binds, before it reacts. Only places near the reacting sites were searched.", "eV": {"r²SCAN+rVV10": -0.14, "CCSD(T) on a cluster": -0.11, "HSE06-D3(BJ)": -0.12, "rev-vdW-DF2": -0.13, "RPBE": 0.05, "ωB97M-V on a cluster": -0.13}, "agreement": "The slab's 3 methods with dispersion agree on the sign, and span 0.02 eV, or 14% of r²SCAN+rVV10's value. RPBE, without dispersion, has the opposite sign to r²SCAN+rVV10.", "zero_point_term_to_add_eV": {"r²SCAN+rVV10": 0.03}}, {"quantity": "reaction energy", "definition": "The energy of the path's end less that of the reactants apart. It's negative where the step releases energy. The product is the minimum in which this path ends, and may not be the lowest.", "eV": {"r²SCAN+rVV10": 0.21, "CCSD(T) on a cluster": 0.23, "HSE06-D3(BJ)": 0.31, "rev-vdW-DF2": 0.26, "RPBE": 0.8, "ωB97M-V on a cluster": 0.12}, "agreement": "The slab's 3 methods with dispersion agree on the sign, and span 0.10 eV, or 48% of r²SCAN+rVV10's value. RPBE, without dispersion, has the same sign as r²SCAN+rVV10.", "zero_point_term_to_add_eV": {"r²SCAN+rVV10": 0.02}}], "rate_constants": {"about": "log₁₀ of rates in s⁻¹ over one saddle at one site, by harmonic transition-state theory. Each takes its method's energies, and r²SCAN+rVV10's quantum vibrations of the atoms that the zero-point terms cover, with those under 50 cm⁻¹ raised to that. The spread is that of the methods with dispersion. It isn't the whole error, since tunnelling, other paths, anharmonic motion and the other atoms' entropy are left out. None is given where a barrier is too low for the theory, or from a molecule that the method binds by under 3kT. They haven't been checked against measurements, and aren't rates of growth or etching.", "tables": [{"of": "From the gas over the saddle. It's for a free site and an ideal gas at 1 Torr, and holds while adsorbed molecules mostly desorb again. None is given where they would mostly fill the site.", "rates": [{"celsius": 25, "log10_per_second": {"r²SCAN+rVV10": -25.2, "CCSD(T) on a cluster": -29.7, "HSE06-D3(BJ)": -26.3, "rev-vdW-DF2": -24.3, "RPBE": -33.2, "ωB97M-V on a cluster": -27.3}, "spread_in_decades": 5.4}, {"celsius": 250, "log10_per_second": {"r²SCAN+rVV10": -13.3, "CCSD(T) on a cluster": -15.9, "HSE06-D3(BJ)": -14.0, "rev-vdW-DF2": -12.8, "RPBE": -17.9, "ωB97M-V on a cluster": -14.5}, "spread_in_decades": 3.1}, {"celsius": 600, "log10_per_second": {"r²SCAN+rVV10": -6.9, "CCSD(T) on a cluster": -8.5, "HSE06-D3(BJ)": -7.3, "rev-vdW-DF2": -6.6, "RPBE": -9.7, "ωB97M-V on a cluster": -7.6}, "spread_in_decades": 1.9}]}, {"of": "From the path's start over the saddle. The molecule can desorb instead, so this doesn't rank gases by how readily they react.", "rates": [{"celsius": 25, "log10_per_second": {"r²SCAN+rVV10": -19.1, "CCSD(T) on a cluster": -23.1, "HSE06-D3(BJ)": -19.9, "rev-vdW-DF2": -17.9, "RPBE": null, "ωB97M-V on a cluster": -21.0}, "spread_in_decades": 5.2}]}, {"of": "Backwards from the path's end over the saddle.", "rates": [{"celsius": 25, "log10_per_second": {"r²SCAN+rVV10": -11.8, "CCSD(T) on a cluster": -16.0, "HSE06-D3(BJ)": -11.2, "rev-vdW-DF2": -9.9, "RPBE": -9.9, "ωB97M-V on a cluster": -15.4}, "spread_in_decades": 6.1}, {"celsius": 250, "log10_per_second": {"r²SCAN+rVV10": -1.4, "CCSD(T) on a cluster": -3.8, "HSE06-D3(BJ)": -1.1, "rev-vdW-DF2": -0.4, "RPBE": -0.3, "ωB97M-V on a cluster": -3.5}, "spread_in_decades": 3.4}, {"celsius": 600, "log10_per_second": {"r²SCAN+rVV10": 4.1, "CCSD(T) on a cluster": 2.6, "HSE06-D3(BJ)": 4.3, "rev-vdW-DF2": 4.7, "RPBE": 4.7, "ωB97M-V on a cluster": 2.9}, "spread_in_decades": 2.1}]}]}, "notes": ["A separate search over sites and conformers found no product of this equation alone that lies more than 0.05 eV below this path's."], "states": {"about": "All of these are r²SCAN+rVV10's, unless a key names another method. An atom's number is its place in the cell, and a bonded neighbour is any atom within about 1.3 times the sum of the covalent radii, which at a saddle can be a mere contact. Energies count from the surface before the step, with any arriving gas far away. An imaginary wavenumber is from DFT's curvature along a direction that the optimiser's model gave, so its size is roughly a lower limit. Stiff vibrations are the harmonic ones above 1300 cm⁻¹, of the atoms around the reacting bonds alone. A slab's gap and edges are those of the whole thin slab at its k-points, surface states and underside included, so they aren't the material's own. Those points omit Γ, so they can overstate even the slab's gap, and serve only to compare states. Where a molecule has no bound empty level, its LUMO is a state of its box. The dipole is the whole cell's, and is positive where its positive end is on top. Bader's charges are left out where their basins were doubtful, and on a slab with covalent bonds between like atoms, where their signs can mislead. Hirshfeld's are on another scale, and are usually several times smaller. ", "in_order": [{"state": "the surface before the step", "is": "a minimum", "lengths_Å": {"Si49–Si58": 2.34}, "stiff_vibrations_per_cm": [2144, 2145, 2147, 2151], "bonded_neighbours_Å": {"Si49": "H73 1.49, Si56 2.34, Si58 2.34, Si46 2.35", "Si58": "H82 1.49, Si51 2.34, Si49 2.34, Si40 2.35"}, "hirshfeld_charges_e": {"Si49": 0.07, "Si58": 0.07}, "gap_eV": {"r²SCAN+rVV10": 2.07, "HSE06-D3(BJ)": 2.51}, "band_edges_from_the_vacuum_eV": {"r²SCAN+rVV10": {"highest_filled": -5.31, "lowest_empty": -3.23}, "HSE06-D3(BJ)": {"highest_filled": -5.54, "lowest_empty": -3.03}}, "dipole_e_Å": 0.0}, {"state": "the arriving gas", "is": "a molecule of H₂O", "lengths_Å": {"O85–H86": 0.96}, "stiff_vibrations_per_cm": [1629, 3778, 3882], "bonded_neighbours_Å": {"O85": "H86 0.96, H87 0.96", "H86": "O85 0.96"}, "hirshfeld_charges_e": {"O85": -0.31, "H86": 0.15}, "homo_lumo_gap_eV": {"r²SCAN+rVV10": 7.19, "HSE06-D3(BJ)": 7.95}}, {"state": "the path's start", "is": "a minimum", "energy_eV": -0.14, "lengths_Å": {"Si49–O85": 3.62, "Si58–H86": 3.91, "O85–H86": 0.96, "Si49–Si58": 2.34}, "stiff_vibrations_per_cm": [1625, 2142, 2148, 2156, 2168, 3759, 3863], "bonded_neighbours_Å": {"Si49": "H73 1.49, Si56 2.34, Si58 2.34, Si46 2.35", "Si58": "H82 1.49, Si51 2.34, Si49 2.34, Si40 2.36", "O85": "H86 0.96, H87 0.96", "H86": "O85 0.96"}, "hirshfeld_charges_e": {"Si49": 0.07, "Si58": 0.07, "O85": -0.28, "H86": 0.16}, "gap_eV": {"r²SCAN+rVV10": 2.07, "HSE06-D3(BJ)": 2.51}, "dipole_e_Å": 0.0}, {"state": "the saddle", "is": "a saddle", "energy_eV": 1.68, "lengths_Å": {"Si49–O85": 1.81, "Si58–H86": 1.88, "O85–H86": 1.12, "Si49–Si58": 3.09}, "angles_deg": {"H86–O85–Si49": 90, "Si58–Si49–O85": 68, "O85–H86–Si58": 160, "Si49–Si58–H86": 42}, "imaginary_wavenumber_per_cm": 614, "stiff_vibrations_per_cm": [1660, 2098, 2106, 2156, 2162, 3513], "bonded_neighbours_Å": {"Si49": "H73 1.49, O85 1.81, Si56 2.32, Si46 2.35", "Si58": "H82 1.50, H86 1.88, Si40 2.33, Si51 2.34", "O85": "H87 0.98, H86 1.12, Si49 1.81", "H86": "O85 1.12, Si58 1.88"}, "hirshfeld_charges_e": {"Si49": 0.17, "Si58": -0.01, "O85": -0.16, "H86": 0.06}, "gap_eV": {"r²SCAN+rVV10": 1.86, "HSE06-D3(BJ)": 2.28}, "dipole_e_Å": 0.07}, {"state": "the path's end", "is": "a minimum", "energy_eV": 0.21, "lengths_Å": {"Si49–O85": 1.67, "Si58–H86": 1.49, "O85–H86": 2.26, "Si49–Si58": 3.45}, "stiff_vibrations_per_cm": [2148, 2152, 2164, 2181, 2184, 3794], "bonded_neighbours_Å": {"Si49": "H73 1.49, O85 1.67, Si56 2.35, Si46 2.37", "Si58": "H86 1.49, H82 1.49, Si40 2.32, Si51 2.33", "O85": "H87 0.96, Si49 1.67", "H86": "Si58 1.49"}, "hirshfeld_charges_e": {"Si49": 0.21, "Si58": 0.13, "O85": -0.28, "H86": -0.08}, "gap_eV": {"r²SCAN+rVV10": 2.06, "HSE06-D3(BJ)": 2.49}, "dipole_e_Å": 0.07}]}, "structures": {"about": "Positions in Å of the reacting groups and the atoms that hold them, with the vacuum along +z. The minima and saddles are r²SCAN+rVV10's. The slab is periodic in its plane, so two bonded atoms may be printed a cell apart.", "the path's start": "Si40 7.69 6.78 12.98; Si46 5.76 2.72 12.96; Si49 5.76 4.08 14.87; Si51 9.62 4.08 14.87; Si56 3.84 5.43 14.87; Si58 7.69 5.41 14.90; H73 5.71 3.17 16.06; H82 7.69 6.31 16.09; O85 7.57 3.79 17.99; H86 8.46 3.77 18.37; H87 7.50 2.94 17.53", "the saddle": "Si40 7.69 6.78 12.96; Si46 5.76 2.69 12.96; Si49 5.28 3.69 15.03; Si51 9.61 4.17 14.83; Si56 3.81 5.48 14.90; Si58 7.73 5.57 14.94; H73 4.34 2.65 15.57; H82 8.15 6.61 15.94; O85 6.39 3.40 16.43; H86 7.08 4.19 16.04; H87 6.80 2.51 16.44", "the path's end": "Si40 7.76 6.88 12.88; Si46 5.74 2.69 13.01; Si49 5.24 3.57 15.15; Si51 9.52 4.10 14.87; Si56 3.79 5.41 14.92; Si58 7.88 5.76 14.90; H73 4.25 2.56 15.62; H82 8.25 6.72 15.98; O85 6.42 3.48 16.32; H86 6.46 5.42 15.15; H87 6.35 2.69 16.86"}, "run_times": ["search for the step's paths with the learned potential PET-MAD and D3(BJ) (87 atoms): 1,741 s on 16 vCPUs (AMD EPYC).", "starts for a second search with the learned potential PET-MAD and D3(BJ) (87 atoms): 295 s on 8 vCPUs (AMD EPYC).", "searches for saddles and their ends with a learned potential, and not DFT (87 atoms): 44 s on one shared H100.", "single points on a second search's paths with the learned potential PET-MAD and D3(BJ) (87 atoms): 24 s on 4 vCPUs (AMD EPYC).", "search for the lowest product with the learned potential PET-MAD and D3(BJ) (87 atoms): 217 s on 16 vCPUs (AMD EPYC).", "first guesses at the step's saddles with the learned potential PET-MAD and D3(BJ) (87 atoms): 174 s on 16 vCPUs (AMD EPYC).", "relaxations with a learned potential, and not DFT (87 atoms): 35 s on one shared H100.", "checks of the proposed structures with the learned potential PET-MAD and D3(BJ) (87 atoms): 21 s on 8 vCPUs (AMD EPYC).", "single points of a molecule or a capped cluster in HSE06-D3(BJ), ωB97M-V, r²SCAN+rVV10, in a triple-zeta basis, in PySCF, 5 runs (3 to 23 atoms): 12 to 209 s each on 8 vCPUs (AMD EPYC).", "CCSD(T) of a molecule or a capped cluster in a triple-zeta basis, with MP2 in a quadruple-zeta one, in PySCF, 2 runs (3 to 20 atoms): 6 to 311 s each on 8 vCPUs (AMD EPYC).", "CCSD(T) of a molecule or a capped cluster in a triple-zeta basis, with MP2 in a quadruple-zeta one, in PySCF, 3 runs (23 atoms): 529 to 674 s each on 16 vCPUs (AMD EPYC)."]}